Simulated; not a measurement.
{"formula": "Hg7InS6Cl5", "space_group": "P-1", "property": "effective masses", "method": {"name": "r²SCAN+rVV10 without spin–orbit coupling or phonons, as the bare bands' conductivity masses, averaged over each edge's carriers at 300 K", "program": "The DFT code and BoltzTraP2 26.3.1", "known_error": "We have no test on bands as narrow as its holes', whose masses depend strongly on the functional, and whose real carriers often hop as small polarons, while in our tests the electrons' masses of 12 semiconductors were 8% off HSE06's."}, "notes": ["A carrier's mass is the harmonic mean over directions.", "The distance to the next band is the least at one k-point, among the states within 0.1 eV of the edge.", "Coordinates of k are in the reciprocal axes of the conventional cell.", "The remaining notes are on the crystal's structure and ground state.", "The gap in r²SCAN+rVV10 is typically 20 to 30% too narrow, by our tests."], "structure": {"cell": {"a": 7.41, "b": 10.382, "c": 13.747, "alpha": 108.74, "beta": 104.99, "gamma": 93.9}, "sites": [["Hg", "1a", 0, 0, 0], ["Hg", "1h", 0.5, 0.5, 0.5], ["Hg", "2i", 0.0277, 0.3893, 0.663], ["Hg", "2i", 0.2147, 0.368, 0.9444], ["Hg", "2i", 0.2887, 0.1239, 0.5617], ["Hg", "2i", 0.3125, 0.7139, 0.9404], ["Hg", "2i", 0.3703, 0.9571, 0.23], ["Hg", "2i", 0.3762, 0.4589, 0.2306], ["In", "2i", 0.1185, 0.8624, 0.6763], ["S", "2i", 0.0432, 0.4995, 0.8512], ["S", "2i", 0.1292, 0.2899, 0.5064], ["S", "2i", 0.1307, 0.8324, 0.0657], ["S", "2i", 0.3609, 0.6249, 0.3924], ["S", "2i", 0.3672, 0.2696, 0.0732], ["S", "2i", 0.396, 0.9311, 0.6015], ["Cl", "2i", 0.0261, 0.9215, 0.3282], ["Cl", "2i", 0.1372, 0.2059, 0.2489], ["Cl", "2i", 0.2611, 0.6454, 0.6687], ["Cl", "2i", 0.3226, 0.9748, 0.8674], ["Cl", "2i", 0.4829, 0.3191, 0.8301]], "relaxed_in": "r²SCAN+rVV10", "starting_structure": "a measured one from the Crystallography Open Database"}, "values": {"electron_mass_mₑ": 0.36, "electron_masses_by_direction_mₑ": {"at 13° from [111]": 0.3, "at 28° from [1−10]": 0.37, "at 11° from [11−1]": 0.43}, "electron_density_of_states_mass_mₑ": 0.35, "effective_density_of_conduction_states_at_300_K_per_cm3": 5.2e+18, "conduction_bottom_at": "Γ", "distance_to_the_next_conduction_band_eV": 0.81, "hole_mass_mₑ": 3.1, "hole_masses_by_direction_mₑ": {"at 5° from a": 1.2, "at 17° from [1−11]": 13, "at 14° from [011]": 18}, "hole_density_of_states_mass_mₑ": 3.9, "effective_density_of_valence_states_at_300_K_per_cm3": 1.9e+20, "valence_top_at": "zone-boundary point k = (0, 0.5, −0.5)", "distance_to_the_next_valence_band_eV": 0.06}, "ground_state": {"method": "r²SCAN+rVV10", "program": "dft", "energy_above_hull_meV_per_atom": 0, "magnetic_order": "none"}, "run_times": {"this_property": ["r²SCAN+rVV10 single point with band energies, 6 runs (38 atoms, 12 k-points): from 29 s (bands at 31 k-points) to 3.0 min (bands at 320 k-points) on 16 vCPUs (AMD EPYC), summing to 10 min.", "BoltzTraP2, band interpolation and Boltzmann transport (38 atoms, 4 bands, 617 irreducible k-points): 14 s on 4 vCPUs (Intel Xeon).", "Together these used 2.8 vCPU-hours."]}}